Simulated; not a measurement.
{"formula": "Fe3Ni2", "space_group": "P4/mmm", "property": "optical response and colour of a metal", "method": {"name": "r²SCAN", "program": "dft", "known_error": "In our tests on 21 metals, its reflectance near 633 nm missed the measured one by 4 percentage points in the median, but by 19 to 28 in copper, TiN and AuAl₂, and in an earlier test by 38 in VN."}, "notes": ["The spectrum is that of independent particles, without local fields or spin–orbit coupling. The free electrons' damping isn't calculated, but taken as 0.1 eV. The transitions between bands are smeared by 0.1 eV, and their lifetimes, which would smooth peaks and dips, are left out.", "A reflectance is a flat surface's at normal incidence, and the colour is that of its mirror reflection in daylight. They and ε are means over polarisations. The film is free-standing and has that mean ε, and the sunlight is AM1.5G. The sphere is far smaller than the wavelength, and a value for a range is a mean over photon energy. The dip is the lowest clear local minimum from 390 to 750 nm, and its place is only rough.", "These are the figures of the magnetic order that is given, and can change much with that order. The plasma energy and colour can be far off if the moments are false.", "The lowest plasmon is taken as the first energy at which ε₁ rises through zero with an ε₂ under 2, or under 5 if that zero is sharp. The strongest peak of energy loss can lie far higher. Over 8 eV ε₁ often grazes zero, so the plasmon can be many eV wide, and another zero could have counted. Its energy hasn't been tested against measurement.", "The remaining notes are on the crystal's structure and ground state.", "r²SCAN puts the magnetic metals Cr, Fe and Co too low in energy beside many of their compounds, so one that has been made can seem unstable, most of all where that element is among its competing phases.", "r²SCAN can give a metal moments that are too large, or that the real one lacks, and can choose the wrong order."], "values": {"unscreened_plasma_energy_of_free_electrons_eV": 6.75, "least_unscreened_plasma_energy_over_polarisations_eV": 6.06, "polarisation_of_plasmon_and_onset": "across c", "lowest_plasmon_eV": 12.09, "interband_onset_eV": null, "reflectance_percent": {"450 nm": 58, "550 nm": 62, "633 nm": 61, "650 nm": 60}, "permittivity_at_633_nm": {"ε1": -3.9, "ε2": 29}, "dip_in_reflectance": {"wavelength_nm": 410, "reflectance_percent": 53}, "interband_ε2": {"0.5 eV": 33, "0.75 eV": 9.8, "1 eV": 12, "1.25 eV": 18, "1.5 eV": 25, "2 eV": 27, "3 eV": 15, "5 eV": 5.5}, "plasmonic_quality_−ε1/ε2_at_633_nm": 0.14, "colour_CIELAB": {"L*": 83, "a*": -2, "b*": 4, "C*": 4}, "sunlight_absorbed_by_an_opaque_piece_percent": 35, "daylight_through_a_10_nm_film_percent": 18, "width_of_hyperbolic_range_eV": 0.0, "absorption_of_a_small_sphere_in_water_um2_per_um3": {"400 to 700 nm": 14, "700 to 1350 nm": 5.6}, "mean_interband_ε2_from_800_to_2500_nm": 17}, "structure": {"cell": {"a": 2.504, "c": 18.058}, "sites": [["Fe", "1a", 0, 0, 0], ["Fe", "1d", 0.5, 0.5, 0.5], ["Fe", "2g", 0, 0, 0.1965], ["Fe", "2g", 0, 0, 0.3924], ["Ni", "2h", 0.5, 0.5, 0.0981], ["Ni", "2h", 0.5, 0.5, 0.2947]], "relaxed_in": "r²SCAN", "starting_structure": "a calculated one from the Materials Project"}, "ground_state": {"method": "r²SCAN", "program": "dft", "energy_above_hull_meV_per_atom": 18, "magnetic_order": "ferromagnetic"}, "notes_on_the_results": {"notes": ["The free electrons' plasma energy is 6.75 eV (7.1 across c and 6.1 along c). The plasmon is given for light polarised across c, where the crystal conducts best. That polarisation's ε₁ first rises through zero at 1.29 eV, but with an ε₂ of 22 that is too damped to count as a plasmon. The lowest zero that is sharp, or has little loss, is the plasmon at 12.09 eV.", "Up to 8 eV, the mean ε₂ of the transitions between bands has local peaks of 28 at 1.9 eV and 4.4 at 7.6 eV. For light polarised across c, the ε₂ of the transitions between bands is already over 1 at 0.3 eV, the lowest energy that is looked at, so no onset is given. A clear window, in which it stays under 1 just above the plasmon, is looked for only where the plasmon lies under 5 eV.", "At 633 nm, depending on the polarisation, it reflects 64% across c and 56% along c, a contrast of 8 points.", "The absorption of a small sphere of it in water has no strong, clear peak between 0.5 and 5 eV, but rises to 97 μm² per μm³ by 5 eV. The sphere's plasmon needs ε₁ near −3.5 and a small ε₂.", "From 1.29 eV to 1.56 eV, ε₁ is negative for one polarisation and positive for another, and that is the widest of several such stretches. But to count as hyperbolic it has to be larger in size than ε₂ in both, and no such range is 0.05 eV wide. Within that stretch it comes nearest at 1.40 eV, where ε is 2.1 + 26i across c and −7.0 + 22i along c."]}, "run_times": {"this_property": ["r²SCAN single point with independent-particle optics (10 atoms, 784 k-points, 88 empty bands, spin-polarised): 63 min on 4 vCPUs (AMD EPYC)."]}}